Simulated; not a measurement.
{"formula": "SrGa4O7", "space_group": "C2/c", "property": "lattice thermal conductivity", "of": {"temperature_K": 300}, "method": {"name": "the phonons' Boltzmann equation with three-phonon, four-phonon and isotope scattering, and wave-like tunnelling between branches, on forces from r²SCAN", "program": "The DFT code, phono3py 4.13 and FourPhonon 1.3, with our own scripts for the force constants", "known_error": "In our test of r²SCAN near 300 K on 44 crystals that are bonded in three dimensions, it lay typically 13% above single crystals' measured values and 50% above polycrystals', and one in ten was off by a factor of 2."}, "notes": ["The conductivity is a mean over directions, for the perfect lattice as it is at 0 K, whether or not that survives to this temperature.", "The force constants were fitted to the forces in 70 randomly displaced supercells, with Born charges found by perturbation theory with r²SCAN.", "The strongest bonds set the cubic forces' share, which says little of a loosely held atom.", "The carriers' medians are weighted by the heat that each mode carries, and that of the free path needn't be the product of the other two. These medians follow whichever modes still carry the heat, so more scattering can raise them.", "Branches are counted from the lowest at each wavevector.", "The phonons' mesh has 270 wavevectors, and a listed mode's share of the heat is that of all its equivalent wavevectors together. The modes nearest Γ also stand for the longer waves that the mesh misses, so their shares, and those of the lowest frequencies, depend on the mesh.", "Tunnelling between branches is in the conductivity, and is left out of the shares of the heat and of the medians. Tunnelling isn't calculated again for any figure in grains, with one isotope or without four-phonon scattering.", "The grains' walls are taken to scatter every phonon.", "Wavevectors q are in the reciprocal axes of the conventional cell.", "The remaining notes are on the crystal's structure and ground state.", "The gap in r²SCAN is typically 20 to 30% too narrow, by our tests."], "structure": {"cell": {"a": 13.488, "b": 9.215, "c": 5.713, "beta": 105.82}, "sites": [["Sr", "4e", 0, 0.1867, 0.25], ["Ga", "8f", 0.1195, 0.4396, 0.7596], ["Ga", "8f", 0.1684, 0.0881, 0.797], ["O", "4e", 0, 0.4651, 0.25], ["O", "8f", 0.1162, 0.0455, 0.0528], ["O", "8f", 0.1205, 0.2576, 0.6466], ["O", "8f", 0.1887, 0.4375, 0.0947]], "relaxed_in": "r²SCAN", "starting_structure": "a measured one from the Crystallography Open Database"}, "values": {"conductivity_W_per_m_K": 4.9, "conductivity_by_axis_W_per_m_K": {"a": 4.4, "b": 3.8, "c": 6.3}, "isotopically_pure_conductivity_W_per_m_K": 4.9, "conductivity_in_100_nm_grains_W_per_m_K": 3.4, "lattice_thermal_diffusivity_mm2_per_s": 2.2, "isochoric_heat_capacity_MJ_per_m3_K": 2.2, "heat_carriers": {"median_free_path_nm": 37, "median_speed_km_per_s": 2.6, "median_lifetime_ps": 12, "percent_of_heat_capacity_that_carries_half_the_heat": 0.92}, "frequency_below_which_heat_is_carried_cm-1": {"50%": 53, "90%": 178}, "percent_of_heat_by_frequency_cm-1": {"0 to 25": 14, "25 to 50": 33, "50 to 75": 22, "75 to 100": 9, "100 to 125": 5, "125 to 150": 4, "150 to 175": 3, "175 to 200": 2, "200 to 225": 2, "225 to 250": 1, "over 250": 5}, "percent_of_heat_by_branch": {"1": 25, "2": 28, "3": 18, "4": 3, "5": 2, "6": 2, "7 to 72": 23}, "modes_that_carry_the_most_heat": [{"branch": 2, "at": "q = (0, 1/5, 0)", "equivalent_wavevectors": 2, "frequency_cm-1": 23, "speed_km_per_s": 3.1, "lifetime_ps": 87, "percent_of_heat": 3.0}, {"branch": 2, "at": "q = (0, 0, 1/9)", "equivalent_wavevectors": 2, "frequency_cm-1": 20, "speed_km_per_s": 3.0, "lifetime_ps": 97, "percent_of_heat": 2.9}, {"branch": 1, "at": "q = (1/3, 0, 0)", "equivalent_wavevectors": 2, "frequency_cm-1": 22, "speed_km_per_s": 2.6, "lifetime_ps": 97, "percent_of_heat": 2.8}, {"branch": 3, "at": "q = (0, 1/5, 0)", "equivalent_wavevectors": 2, "frequency_cm-1": 42, "speed_km_per_s": 5.7, "lifetime_ps": 22, "percent_of_heat": 2.5}, {"branch": 3, "at": "q = (1/3, 0, 0)", "equivalent_wavevectors": 2, "frequency_cm-1": 50, "speed_km_per_s": 5.6, "lifetime_ps": 19, "percent_of_heat": 2.5}, {"branch": 3, "at": "q = (0, 0, 1/9)", "equivalent_wavevectors": 2, "frequency_cm-1": 42, "speed_km_per_s": 6.0, "lifetime_ps": 18, "percent_of_heat": 2.1}, {"branch": 2, "at": "q = (1/3, 0, −1/9)", "equivalent_wavevectors": 2, "frequency_cm-1": 31, "speed_km_per_s": 3.1, "lifetime_ps": 50, "percent_of_heat": 1.9}, {"branch": 2, "at": "q = (0, 1/5, 1/9)", "equivalent_wavevectors": 4, "frequency_cm-1": 33, "speed_km_per_s": 3.3, "lifetime_ps": 29, "percent_of_heat": 1.9}], "heat_capacity_weighted_anharmonic_linewidth_percent_of_frequency": 1.7, "cubic_forces_at_classical_thermal_displacements_percent_of_harmonic": 17, "four_phonon_percent_of_heat_carrying_phonons_scattering": 12, "tunnelling_percent_of_conductivity": 9}, "ground_state": {"method": "r²SCAN", "program": "dft", "energy_above_hull_meV_per_atom": 4, "magnetic_order": "none"}, "notes_on_the_results": {"notes": ["The conductivity would be 13% higher without four-phonon scattering, and 1% lower in the relaxation-time approximation.", "Our own correction for the longest sound waves, which phono3py's mesh samples poorly, gives 14% of the conductivity.", "A separate calculation of its harmonic spectrum, by frozen waves, found no imaginary mode at its own wavevectors."]}, "run_times": {"this_property": ["Drawing of randomly displaced supercells: 2 s on 4 vCPUs (AMD EPYC).", "r²SCAN single point, 72 runs: from 7 s (96 atoms, 2 k-points) to 36 s (120 atoms, 2×2×2 k-mesh) on 16 vCPUs (AMD EPYC), summing to 19 min.", "r²SCAN single point, 2 runs (72 atoms, 3 k-points): 19 to 20 s each on 4 vCPUs (AMD EPYC).", "r²SCAN DFPT permittivity and Born charges with their ground state (24 atoms, 32 k-points, further k-points of its own for the field's response): 24 s on 16 vCPUs (AMD EPYC).", "phono3py and FourPhonon, phonon Boltzmann transport with three-phonon scattering and randomly sampled four-phonon processes, after a fit of force constants to given forces (24 atoms, 270 three-phonon q-points): 7.5 min on 16 vCPUs (AMD EPYC).", "Together these used 7.2 vCPU-hours."]}}